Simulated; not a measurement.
{"title": "H₂O breaking the last Si–Si back bond of (*Si)Si(OH)₃, on Si₀.₅Ge₀.₅(100)-(2×1), with one H on each dimer atom (after 2 H₂O), at site 6", "sort": "cleavage of the last back bond", "process": "chemical etching, by neutral molecules or atoms in a vacuum, with no ions, light or solvent", "equation": "(*Si)Si(OH)₃ + H₂O(g) → *SiH + Si(OH)₄(g)", "notation": "A star marks an atom that is bound to the rest of the solid, a dot a dangling bond, and (g) one molecule or atom in the gas.", "surface": "Si₀.₅Ge₀.₅(100)-(2×1), with one H on each dimer atom. On the reacting Si atom, OH took the place of H. The surface had already been through (*GeH)(*Si)₂Si(OH) + H₂O(g) → (*Si)₂Si(OH)₂ + *GeH₂. Then came (*Si)₂Si(OH)₂ + H₂O(g) → (*Si)Si(OH)₃ + *SiH. Each earlier step gave the lowest such product that a search found, whatever its barrier.", "molecules": ["H₂O, water"], "series": [{"series": "A molecule breaks one of a surface atom's bonds (the etchant: H₂O; the surface: Si₀.₅Ge₀.₅(100)-(2×1), with one H on each dimer atom; the site: 6; the bond: to *Si (a back bond); the atom's end groups: (OH)₃; the atom's bonds to the solid: 1; the earlier steps: 2 × H₂O)", "what_changes": "the proton's relay", "here": "none"}, {"series": "A molecule breaks one of a surface atom's bonds (the etchant: H₂O; the proton's relay: none; the atom's end groups: (OH)₃; the atom's bonds to the solid: 1; the earlier steps: 2 × H₂O; the kind of bond: one to the solid)", "what_changes": "the surface and its site", "here": "Si₀.₅Ge₀.₅(100)-(2×1), with one H on each dimer atom; site 6; (*Si)Si(OH)₃; bond to *Si (a back bond)"}, {"series": "A molecule breaks one of a surface atom's bonds (the etchant: H₂O; the proton's relay: none; the surface: Si₀.₅Ge₀.₅(100)-(2×1), with one H on each dimer atom; the site: 6; the atom's end groups at first: (OH); the kind of bond: one to the solid; the earlier steps' gas: H₂O)", "what_changes": "the number of earlier steps on that atom, and where an atom has unlike bonds the one that breaks", "here": "2, (*Si)Si(OH)₃, bond to *Si (a back bond)"}], "method": {"slab": "The slab was cut from the bulk crystal, with 7 atomic layers and an H-capped back. The lowest 2 layers and their H are held. For this record DFT relaxed all but the 32 held atoms of the slab's 87 (Ge₂₈Si₂₈H₂₈O₃), in a periodic cell of 11.07 by 11.07 Å at 90° (1.22 nm²) that is 27.5 Å high. The cell's sides and the held atoms' places were set beforehand, with our DFT code, another plane-wave PAW code.", "dft": "Plane-wave PAW DFT in VASP 6.6.1, with a cutoff of 500 eV, a 2×2 mesh of k-points shifted from Γ by 0.5 and 0.5 of a step, Gaussian smearing of 0.01 eV and a dipole correction. Each gas is one molecule in a box, at the same cutoff. The PAW datasets are VASP's Ge_GW, H_GW, O_GW_new and Si, whose projectors are applied in real space on slabs. Structures were converged on r²SCAN+rVV10's own forces, to 0.03 eV/Å unless a doubt says otherwise, by our optimiser, in which a learned potential only chooses the next point. Each energy is then a single point from a fresh start, with its total moment held at a whole number. Where a closed shell on a slab had orbitals that polarise easily, or a narrow gap, a start with opposed moments was tried too, and a triplet if that won, if the gap was narrow or, in r²SCAN+rVV10, if one atom had filled and empty levels close together. A molecule with a small gap was tried at other total moments. Other methods began from r²SCAN+rVV10's moments, and on a slab kept an open shell's total. The lowest state is given, and that search can miss a lower one. The values in HSE06-D3(BJ), rev-vdW-DF2 and RPBE are such single points on r²SCAN+rVV10's structures, and not those methods' own minima or saddles. RPBE has no dispersion term, so can put a state that dispersion binds, as it does a large adsorbed molecule, far too high. Short launches in RPBE start each run, seed its spins, and print the charges of r²SCAN+rVV10's orbitals, which they then hold still. Their energies and forces, of which VASP can warn, aren't used. HSE06's exact exchange is on VASP's coarser grid (PRECFOCK = Fast), which by an estimate puts about 1% of such cases off by 0.02 to 0.05 eV, or over 10% of a small value.", "search": "Paths were searched with the potential PET-MAD (PET-MAD-S 1.6, learned from r²SCAN without spin), with D3(BJ) added. From 1 choice of reacting atoms it relaxed 133 poses with the bonds half made, tried to climb from 20 of them to saddles, and drove the bonds from 10 other starts, and found 15 paths, repeats included. 5 of the lowest paths were then tried in DFT. The record gives one that runs downhill from the gas if there is one, and otherwise the lowest, preferring those without side reactions. Each saddle has a negative curvature in DFT, and was followed down on both sides. A lower path, or another reaction altogether, may exist. Any barrier between the gas and the path's start wasn't searched for in DFT. Beside those counts, a second search from 40 new starts, with another learned potential, offered DFT no further path. The lowest product was also sought by a second search, from new starts.", "clusters": "A value “on a cluster” is the slab's in HSE06-D3(BJ), plus the named method's less HSE06-D3(BJ)'s on H14Ge3O4Si2, which is cut from each structure around the reacting atoms, with H on its 8 cut bonds. A gas is its own cluster. Those runs are PySCF's, all-electron and scalar-relativistic (X2C), with density fitting and no counterpoise correction. The functionals are in x2c-TZVPPall with added diffuse functions, and the VV10 and rVV10 terms are evaluated on densities that were converged without them. CCSD(T) is on restricted Hartree–Fock orbitals in x2c-TZVPPall, with a frozen core, and without the empty natural orbitals that MP2 and HSE06 hardly fill. MP2 adds those orbitals and the step to x2c-QZVPPall with diffuse functions, without extrapolating. Whatever the cluster leaves out, such as most of a molecule's binding by dispersion, stays the hybrid's. As a test of the cut, the change from r²SCAN+rVV10 to HSE06-D3(BJ) in the barrier differs by 0.04 eV between cluster and slab, or 3% of that value. In six steps of deposition, ωB97M-V's values on a cluster lay a mean 0.07 eV (6%) from its values on the whole slab in our DFT code, mostly binding more, and 0.19 eV (25%) for one adsorption.", "zero_point_terms": "They are harmonic, from the vibrations of 15 atoms at and around the reacting bonds, with all the others held. DFT's are from central differences of 0.03 Å, which soften the turning of an X–H, so that a free H₂'s or HF's reads up to about 200i cm⁻¹. "}, "known_errors": ["Where 17 saddles from the same search were set against experiments, mostly for small molecules on silicon and metals, r²SCAN+rVV10's energy from the gas was off by 0.38 eV on average (70% of their mean size), and too low in 16. Against seven measured activation energies of eliminations from silanes, halodisilanes and germanes in the gas, r²SCAN+rVV10 with zero-point terms was off by 0.18 eV on average (8%), and missed our mark on the changes between like reactions (0.28 eV off, or about 100% of their mean size). On those molecules ωB97M-V (7%) and CCSD(T) (5%) met our marks. The highest step of one atom's removal didn't predict the measured activation energies of eight whole etches of Si and SiO₂, and missed our mark. Three of those, all by halogens or their atoms, had a stage for which no path to a stable product was found, and the other five were off by 0.8 eV on average (about 80%). These checks, and any counts of repeated searches, are from calculations in our DFT code, another code. The quickest 26 of 28 steps that were searched afresh in both codes had the same sort of outcome, though in one a search found only a part of the path. Their r²SCAN+rVV10 barriers and other energies differed by a mean 0.018 eV (under 2%), and by at most 0.05 eV but for two reaction energies (0.13 and 0.28 eV), whose searches probably found different products. The other 2 weren't compared.", "In a random 44 steps with a whole barrier, a harder search from another seed moved that by a mean 0.04 eV (3%), and lowered no highest saddle by over 0.05 eV, but in two it found only a barrier 0.3 or 0.5 eV (5 or 48%) higher. Of eight with a partial or stray path, it lowered one by 1.05 eV (75% of those barriers' mean). Of 11 with no barrier, it gave a saddle in one. ", "Energies are electronic ones, extrapolated to no smearing, with no zero-point, thermal or entropy terms and no spin–orbit coupling. They hold for this slab and coverage, and the slab's size wasn't varied for this case.", "A surface that earlier steps prepared may not be in its lowest form. ", "The earlier steps leave the group in a pit, where its neighbours' new atoms can press on it, and its leaving relieves that strain. "], "doubts": ["The alloy is one random arrangement, with each layer half Ge and every dimer Si–Ge, whereas Ge gathers at a real face."], "reacting_bonds": {"mechanism_searched": "The reacting Si atom gains OH, and the Si atom from which it parts gains H.", "site_and_mechanism": "directly", "bonds_to_form": ["Si55–O88", "Si47–H89"], "bonds_to_break": ["O88–H89", "Si55–Si47"]}, "outcome": "One saddle was found on the path.", "values": [{"quantity": "barrier", "definition": "The energy of the saddle less that of the path's start.", "eV": {"r²SCAN+rVV10": 1.31, "CCSD(T) on a cluster": 1.37, "HSE06-D3(BJ)": 1.32, "rev-vdW-DF2": 1.29, "RPBE": 1.36, "ωB97M-V on a cluster": 1.29}, "agreement": "The slab's 3 methods with dispersion span 0.03 eV, or 2% of r²SCAN+rVV10's value.", "zero_point_term_to_add_eV": {"r²SCAN+rVV10": 0.0}}, {"quantity": "saddle's energy from the gas", "definition": "The energy of the saddle less that of the reactants apart. It's negative where the saddle lies below the gas's level.", "eV": {"r²SCAN+rVV10": 0.86, "CCSD(T) on a cluster": 0.98, "HSE06-D3(BJ)": 0.91, "rev-vdW-DF2": 0.87, "RPBE": 1.17, "ωB97M-V on a cluster": 0.89}, "agreement": "The slab's 3 methods with dispersion agree on the sign, and span 0.05 eV, or 6% of r²SCAN+rVV10's value. RPBE, without dispersion, has the same sign as r²SCAN+rVV10.", "zero_point_term_to_add_eV": {"r²SCAN+rVV10": 0.1}}, {"quantity": "reverse barrier", "definition": "The energy of the saddle less that of the path's end. Each method takes its own largest such value, among the sound states that it calculated, so in RPBE it's from intermediate 2 to the saddle.", "eV": {"r²SCAN+rVV10": 2.38, "CCSD(T) on a cluster": 2.53, "HSE06-D3(BJ)": 2.27, "rev-vdW-DF2": 2.17, "RPBE": 2.44, "ωB97M-V on a cluster": 2.44}, "agreement": "The slab's 3 methods with dispersion span 0.21 eV, or 9% of r²SCAN+rVV10's value.", "zero_point_term_to_add_eV": {"r²SCAN+rVV10": 0.09}}, {"quantity": "adsorption energy", "definition": "The energy of the path's start less that of the reactants apart. It's negative where the gas binds, before it reacts. Only places near the reacting sites were searched.", "eV": {"r²SCAN+rVV10": -0.45, "CCSD(T) on a cluster": -0.38, "HSE06-D3(BJ)": -0.41, "rev-vdW-DF2": -0.42, "RPBE": -0.19, "ωB97M-V on a cluster": -0.4}, "agreement": "The slab's 3 methods with dispersion agree on the sign, and span 0.04 eV, or 9% of r²SCAN+rVV10's value. RPBE, without dispersion, has the same sign as r²SCAN+rVV10.", "zero_point_term_to_add_eV": {"r²SCAN+rVV10": 0.11}}, {"quantity": "reaction energy", "definition": "The energy of the products apart less that of the reactants apart. It's negative where the step releases energy. The surface after was relaxed from this path's end, and may not be in its lowest form.", "eV": {"r²SCAN+rVV10": -1.04, "CCSD(T) on a cluster": -1.04, "HSE06-D3(BJ)": -0.83, "rev-vdW-DF2": -0.85, "RPBE": -1.52, "ωB97M-V on a cluster": -1.05}, "agreement": "The slab's 3 methods with dispersion agree on the sign, and span 0.21 eV, or 20% of r²SCAN+rVV10's value. RPBE, without dispersion, has the same sign as r²SCAN+rVV10.", "zero_point_term_to_add_eV": {"r²SCAN+rVV10": -0.01}}, {"quantity": "reaction energy before anything leaves", "definition": "The energy of the path's end less that of the reactants apart.", "eV": {"r²SCAN+rVV10": -1.52, "CCSD(T) on a cluster": -1.54, "HSE06-D3(BJ)": -1.36, "rev-vdW-DF2": -1.3, "RPBE": -1.25, "ωB97M-V on a cluster": -1.55}, "agreement": "The slab's 3 methods with dispersion agree on the sign, and span 0.22 eV, or 14% of r²SCAN+rVV10's value. RPBE, without dispersion, has the same sign as r²SCAN+rVV10.", "zero_point_term_to_add_eV": {"r²SCAN+rVV10": 0.01}}, {"quantity": "desorption energy of what leaves", "definition": "The energy of the products apart less that of the path's end. It includes the surface's relaxation afterwards, and no barrier to it was searched for.", "eV": {"r²SCAN+rVV10": 0.48, "CCSD(T) on a cluster": 0.5, "HSE06-D3(BJ)": 0.54, "rev-vdW-DF2": 0.45, "RPBE": -0.27, "ωB97M-V on a cluster": 0.5}, "agreement": "The slab's 3 methods with dispersion agree on the sign, and span 0.09 eV, or 19% of r²SCAN+rVV10's value. RPBE, without dispersion, has the opposite sign to r²SCAN+rVV10.", "zero_point_term_to_add_eV": {"r²SCAN+rVV10": -0.02}}], "rate_constants": {"about": "log₁₀ of rates in s⁻¹ over one saddle at one site, by harmonic transition-state theory. Each takes its method's energies, and r²SCAN+rVV10's quantum vibrations of the atoms that the zero-point terms cover, with those under 50 cm⁻¹ raised to that. The spread is that of the methods with dispersion. It isn't the whole error, since tunnelling, other paths, anharmonic motion and the other atoms' entropy are left out. None is given where a barrier is too low for the theory, or from a molecule that the method binds by under 3kT. They haven't been checked against measurements, and aren't rates of growth or etching.", "tables": [{"of": "From the gas over the saddle. It's for a free site and an ideal gas at 1 Torr, and holds while adsorbed molecules mostly desorb again. None is given where they would mostly fill the site.", "rates": [{"celsius": 25, "log10_per_second": {"r²SCAN+rVV10": -13.9, "CCSD(T) on a cluster": -16.0, "HSE06-D3(BJ)": -14.7, "rev-vdW-DF2": -14.0, "RPBE": -19.1, "ωB97M-V on a cluster": -14.4}, "spread_in_decades": 2.1}, {"celsius": 250, "log10_per_second": {"r²SCAN+rVV10": -7.1, "CCSD(T) on a cluster": -8.3, "HSE06-D3(BJ)": -7.6, "rev-vdW-DF2": -7.2, "RPBE": -10.1, "ωB97M-V on a cluster": -7.4}, "spread_in_decades": 1.2}, {"celsius": 600, "log10_per_second": {"r²SCAN+rVV10": -3.4, "CCSD(T) on a cluster": -4.2, "HSE06-D3(BJ)": -3.7, "rev-vdW-DF2": -3.5, "RPBE": -5.2, "ωB97M-V on a cluster": -3.6}, "spread_in_decades": 0.8}]}, {"of": "From the path's start over the saddle. The molecule can desorb instead, so this doesn't rank gases by how readily they react.", "rates": [{"celsius": 25, "log10_per_second": {"r²SCAN+rVV10": -10.0, "CCSD(T) on a cluster": -11.0, "HSE06-D3(BJ)": -10.2, "rev-vdW-DF2": -9.7, "RPBE": -10.9, "ωB97M-V on a cluster": -9.8}, "spread_in_decades": 1.3}, {"celsius": 250, "log10_per_second": {"r²SCAN+rVV10": -0.7, "CCSD(T) on a cluster": -1.2, "HSE06-D3(BJ)": -0.8, "rev-vdW-DF2": -0.4, "RPBE": null, "ωB97M-V on a cluster": -0.5}, "spread_in_decades": 0.8}, {"celsius": 600, "log10_per_second": {"r²SCAN+rVV10": 4.3, "CCSD(T) on a cluster": 4.0, "HSE06-D3(BJ)": 4.3, "rev-vdW-DF2": 4.4, "RPBE": null, "ωB97M-V on a cluster": 4.4}, "spread_in_decades": 0.4}]}, {"of": "Backwards from the path's end over the saddle. The molecule can desorb instead, so this doesn't rank gases by how readily they react.", "rates": [{"celsius": 25, "log10_per_second": {"r²SCAN+rVV10": -30.2, "CCSD(T) on a cluster": -32.8, "HSE06-D3(BJ)": -28.5, "rev-vdW-DF2": -26.7, "RPBE": null, "ωB97M-V on a cluster": -31.2}, "spread_in_decades": 6.1}, {"celsius": 250, "log10_per_second": {"r²SCAN+rVV10": -12.4, "CCSD(T) on a cluster": -13.8, "HSE06-D3(BJ)": -11.4, "rev-vdW-DF2": -10.4, "RPBE": null, "ωB97M-V on a cluster": -13.0}, "spread_in_decades": 3.4}, {"celsius": 600, "log10_per_second": {"r²SCAN+rVV10": -2.9, "CCSD(T) on a cluster": -3.8, "HSE06-D3(BJ)": -2.3, "rev-vdW-DF2": -1.7, "RPBE": null, "ωB97M-V on a cluster": -3.3}, "spread_in_decades": 2.1}]}]}, "notes": ["Where two minima follow each other on the path, the saddle between them wasn't located. They can differ in conformation or in bonding.", "A separate search over sites and conformers found no product of this equation alone that lies more than 0.05 eV below this path's."], "states": {"about": "All of these are r²SCAN+rVV10's, unless a key names another method. An atom's number is its place in the cell, and a bonded neighbour is any atom within about 1.3 times the sum of the covalent radii, which at a saddle can be a mere contact. Energies count from the surface before the step, with any arriving gas far away. An imaginary wavenumber is from DFT's curvature along a direction that the optimiser's model gave, so its size is roughly a lower limit. Stiff vibrations are the harmonic ones above 1300 cm⁻¹, of the atoms around the reacting bonds alone. A slab's gap and edges are those of the whole thin slab at its k-points, surface states and underside included, so they aren't the material's own. Those points omit Γ, so they can overstate even the slab's gap, and serve only to compare states. Where a molecule has no bound empty level, its LUMO is a state of its box. The dipole is the whole cell's, and is positive where its positive end is on top. Bader's charges are left out where their basins were doubtful, and on a slab with covalent bonds between like atoms, where their signs can mislead. Hirshfeld's are on another scale, and are usually several times smaller. ", "in_order": [{"state": "the surface before the step", "is": "a minimum", "lengths_Å": {"Si55–Si47": 2.35}, "stiff_vibrations_per_cm": [2044, 3699, 3720, 3800], "bonded_neighbours_Å": {"Si47": "Si55 2.35, Ge39 2.40, Ge50 2.40, Ge38 2.42", "Si55": "O85 1.63, O80 1.64, O82 1.64, Si47 2.35"}, "hirshfeld_charges_e": {"Si47": 0.01, "Si55": 0.41}, "gap_eV": {"r²SCAN+rVV10": 1.8, "HSE06-D3(BJ)": 2.2}, "band_edges_from_the_vacuum_eV": {"r²SCAN+rVV10": {"highest_filled": -5.15, "lowest_empty": -3.35}, "HSE06-D3(BJ)": {"highest_filled": -5.37, "lowest_empty": -3.17}}, "dipole_e_Å": -0.05}, {"state": "the arriving gas", "is": "a molecule of H₂O", "lengths_Å": {"O88–H89": 0.96}, "stiff_vibrations_per_cm": [1629, 3778, 3882], "bonded_neighbours_Å": {"O88": "H89 0.96, H90 0.96", "H89": "O88 0.96"}, "hirshfeld_charges_e": {"O88": -0.31, "H89": 0.15}, "homo_lumo_gap_eV": {"r²SCAN+rVV10": 7.19, "HSE06-D3(BJ)": 7.95}}, {"state": "the path's start", "is": "a minimum", "energy_eV": -0.45, "lengths_Å": {"Si55–O88": 3.46, "Si47–H89": 5.17, "O88–H89": 0.96, "Si55–Si47": 2.36}, "stiff_vibrations_per_cm": [1636, 2094, 3441, 3638, 3663, 3720, 3838], "bonded_neighbours_Å": {"Si47": "Si55 2.36, Ge39 2.40, Ge50 2.40, Ge38 2.42", "Si55": "O82 1.63, O80 1.64, O85 1.65, Si47 2.36", "O88": "H89 0.96, H90 0.97", "H89": "O88 0.96"}, "hirshfeld_charges_e": {"Si47": 0.01, "Si55": 0.41, "O88": -0.26, "H89": 0.16}, "gap_eV": {"r²SCAN+rVV10": 1.8, "HSE06-D3(BJ)": 2.2}, "dipole_e_Å": 0.0}, {"state": "intermediate 1", "is": "a minimum", "energy_eV": -0.2, "lengths_Å": {"Si55–O88": 4.04, "Si47–H89": 4.23, "O88–H89": 0.97, "Si55–Si47": 2.36}}, {"state": "the saddle", "is": "a saddle", "energy_eV": 0.86, "lengths_Å": {"Si55–O88": 1.83, "Si47–H89": 2.96, "O88–H89": 1.0, "Si55–Si47": 3.01}, "angles_deg": {"H89–O88–Si55": 118, "Si47–Si55–O88": 76, "O88–H89–Si47": 90, "Si55–Si47–H89": 49}, "stiff_vibrations_per_cm": [1527, 2061, 3058, 3610, 3619, 3712, 3865], "bonded_neighbours_Å": {"Si47": "Ge50 2.42, Ge38 2.44, Ge39 2.44", "Si55": "O80 1.61, O82 1.62, O85 1.65, O88 1.83", "O88": "H90 0.98, H89 1.00, Si55 1.83", "H89": "O88 1.00"}, "hirshfeld_charges_e": {"Si47": -0.07, "Si55": 0.52, "O88": -0.11, "H89": 0.14}, "gap_eV": {"r²SCAN+rVV10": 1.56, "HSE06-D3(BJ)": 1.95}, "dipole_e_Å": 0.37}, {"state": "intermediate 2", "is": "a minimum", "energy_eV": -1.46, "lengths_Å": {"Si55–O88": 1.63, "Si47–H89": 1.48, "O88–H89": 2.86, "Si55–Si47": 4.13}, "stiff_vibrations_per_cm": [2134, 2223, 3728, 3792, 3855, 3861], "bonded_neighbours_Å": {"Si47": "H89 1.48, Ge50 2.38, Ge38 2.38, Ge39 2.40", "Si55": "O80 1.63, O85 1.63, O88 1.63, O82 1.64", "O88": "H90 0.96, Si55 1.63", "H89": "Si47 1.48"}, "hirshfeld_charges_e": {"Si47": 0.08, "Si55": 0.54, "O88": -0.29, "H89": -0.07}, "gap_eV": {"r²SCAN+rVV10": 1.82, "HSE06-D3(BJ)": 2.22}, "dipole_e_Å": 0.04}, {"state": "the path's end", "is": "a minimum", "energy_eV": -1.52, "lengths_Å": {"Si55–O88": 1.63, "Si47–H89": 1.49, "O88–H89": 2.74, "Si55–Si47": 4.86}, "stiff_vibrations_per_cm": [2092, 2160, 3737, 3797, 3807, 3848], "bonded_neighbours_Å": {"Si47": "H89 1.49, Ge38 2.38, Ge50 2.38, Ge39 2.40", "Si55": "O88 1.63, O82 1.63, O85 1.63, O80 1.63", "O88": "H90 0.96, Si55 1.63", "H89": "Si47 1.49"}, "hirshfeld_charges_e": {"Si47": 0.07, "Si55": 0.54, "O88": -0.3, "H89": -0.07}, "gap_eV": {"r²SCAN+rVV10": 1.82, "HSE06-D3(BJ)": 2.23}, "dipole_e_Å": 0.0}, {"state": "the surface after the step", "is": "a minimum", "lengths_Å": {"Si47–H89": 1.48}, "stiff_vibrations_per_cm": [2092, 2191], "bonded_neighbours_Å": {"Si47": "H89 1.48, Ge50 2.38, Ge38 2.38, Ge39 2.40", "H89": "Si47 1.48"}, "hirshfeld_charges_e": {"Si47": 0.07, "H89": -0.07}, "gap_eV": {"r²SCAN+rVV10": 1.82, "HSE06-D3(BJ)": 2.23}, "band_edges_from_the_vacuum_eV": {"r²SCAN+rVV10": {"highest_filled": -5.07, "lowest_empty": -3.25}, "HSE06-D3(BJ)": {"highest_filled": -5.28, "lowest_empty": -3.05}}, "dipole_e_Å": 0.01}, {"state": "the leaving gas", "is": "a molecule of SiH₄O₄", "lengths_Å": {"Si55–O88": 1.63}, "stiff_vibrations_per_cm": [3851, 3854, 3857, 3859], "bonded_neighbours_Å": {"Si55": "O85 1.63, O82 1.63, O88 1.63, O80 1.63", "O88": "H90 0.96, Si55 1.63"}, "hirshfeld_charges_e": {"Si55": 0.55, "O88": -0.31}, "homo_lumo_gap_eV": {"r²SCAN+rVV10": 7.21, "HSE06-D3(BJ)": 7.93}}]}, "structures": {"about": "Positions in Å of the reacting groups and the atoms that hold them, with the vacuum along +z. The minima and saddles are r²SCAN+rVV10's. The slab is periodic in its plane, so two bonded atoms may be printed a cell apart.", "the path's start": "Ge38 11.09 8.45 12.54; Ge39 8.29 11.04 12.63; Si47 9.62 9.65 14.05; Ge50 8.70 7.69 15.10; Si55 9.88 10.85 16.06; O80 10.32 12.43 15.89; H81 9.81 13.02 16.45; O82 8.40 10.89 16.74; H84 8.27 10.27 17.49; O85 10.84 10.03 17.13; H87 11.72 9.77 16.84; O88 8.78 9.25 18.92; H89 8.53 8.32 18.92; H90 9.68 9.26 18.56", "the saddle": "Ge38 11.03 8.46 12.55; Ge39 8.37 10.99 12.70; Si47 9.78 9.72 14.23; Ge50 8.73 7.72 15.10; Si55 9.74 10.87 17.01; O80 10.64 12.15 16.62; H81 10.96 12.18 15.71; O82 8.15 10.76 16.70; H84 7.86 10.81 15.79; O85 9.71 10.87 18.66; H87 8.87 11.13 19.05; O88 10.82 9.40 17.16; H89 11.60 9.33 16.54; H90 11.11 9.31 18.09", "the path's end": "Ge38 11.09 8.35 12.44; Ge39 8.32 11.06 12.63; Si47 9.65 9.54 13.91; Ge50 8.72 7.72 15.13; Si55 10.75 12.50 17.59; O80 11.12 13.77 16.64; H81 10.68 14.60 16.83; O82 10.32 13.14 19.03; H84 9.84 12.57 19.63; O85 12.07 11.53 17.61; H87 12.92 11.98 17.59; O88 9.51 11.57 17.10; H89 10.49 10.28 14.88; H90 9.71 10.92 16.41"}, "run_times": ["relaxations with the learned potential PET-MAD and D3(BJ), 2 runs (81 to 87 atoms): 44 to 414 s each on 8 vCPUs (AMD EPYC).", "search for the lowest product with the learned potential PET-MAD and D3(BJ), 3 runs (84 to 90 atoms): 127 to 336 s each on 16 vCPUs (AMD EPYC, Intel Xeon).", "search for the step's paths with the learned potential PET-MAD and D3(BJ) (90 atoms): 4,262 s on 16 vCPUs (AMD EPYC).", "starts for a second search with the learned potential PET-MAD and D3(BJ) (90 atoms): 498 s on 8 vCPUs (AMD EPYC).", "searches for saddles and their ends with a learned potential, and not DFT (90 atoms): 96 s on one shared H100.", "first guesses at the step's saddles with the learned potential PET-MAD and D3(BJ) (90 atoms): 403 s on 16 vCPUs (AMD EPYC).", "relaxations with a learned potential, and not DFT (81 atoms): 19 s on one shared H100.", "checks of the proposed structures with the learned potential PET-MAD and D3(BJ) (90 atoms): 53 s on 8 vCPUs (AMD EPYC).", "single points of a molecule or a capped cluster in HSE06-D3(BJ), ωB97M-V, r²SCAN+rVV10, in a triple-zeta basis, in PySCF, 4 runs (3 to 20 atoms): 12 to 162 s each on 8 vCPUs (AMD EPYC, Intel Xeon).", "CCSD(T) of a molecule or a capped cluster in a triple-zeta basis, with MP2 in a quadruple-zeta one, in PySCF (20 atoms): 2,300 s on 16 vCPUs (AMD EPYC).", "CCSD(T) of a molecule or a capped cluster in a triple-zeta basis, with MP2 in a quadruple-zeta one, in PySCF, 3 runs (3 to 14 atoms): 6 to 201 s each on 8 vCPUs (AMD EPYC, Intel Xeon).", "single points of a molecule or a capped cluster in HSE06-D3(BJ), ωB97M-V, r²SCAN+rVV10, in a triple-zeta basis, in PySCF, 4 runs (23 atoms): 139 to 191 s each on 16 vCPUs (AMD EPYC).", "CCSD(T) of a molecule or a capped cluster in a triple-zeta basis, with MP2 in a quadruple-zeta one, in PySCF, in which at least one calculation stopped for want of memory, 4 runs (23 atoms): 76 to 90 s each on 16 vCPUs (AMD EPYC, Intel Xeon).", "CCSD(T) of a molecule or a capped cluster in a triple-zeta basis, with MP2 in a quadruple-zeta one, in PySCF, 4 runs (23 atoms): 1,945 to 2,669 s each on 32 vCPUs (AMD EPYC, Intel Xeon)."]}